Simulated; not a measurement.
{"guest": "In", "face": "Ru(10-15)", "about": "In in place of Ru, from the face inwards. That bears on whether it gathers at the face of a growing film of Ru, or is buried in it. The face was cut from the crystal with a = 2.71, c = 4.28 Å. It has narrow (0001) terraces, between steps of both close-packed sorts.", "method": "Plane-wave PAW DFT in VASP 6.6.1, with its usual datasets at 450 eV. rev-vdW-DF2 made the structures, from the proposals of the learned potential PET-MAD. RPBE, BEEF-vdW and r²SCAN+rVV10 are single points on those, with all lengths scaled to each one's own lattice. The face is an ideal one, in a small cell with no other defect, and energies are electronic unless they say otherwise. The slab is Ru78, 9.6 Å thick with its lowest 21 atoms held, in a cell of 1.01 nm² by 23.3 Å. Its k-mesh is 2×3 shifted for structures and 3×4 shifted for energies, which are extrapolated from a Gaussian smearing of 0.2 eV, and have a dipole correction. The slab's runs have no spin, and each state was tested for a magnet from one start in rev-vdW-DF2. Against rev-vdW-DF2's, lengths are +0.9% in RPBE, +0.8% in BEEF-vdW, -0.3% in r²SCAN+rVV10. The guest is counted from InH3 less 3/2 H2, in the gas, and the atom that it replaces from solid Ru.", "search": "One Ru atom was replaced in each of 4 of its planes. At each site, PET-MAD relaxed 32 starts up to 1.5 Å off the site, and DFT the lowest one or two that stayed within 2.4 Å of it and left the other atoms on theirs. Any structure in which whole planes of the film had slid was set aside, even if lower, since these values are for the unfaulted film. The guest may be lower between the atoms, on top of the face, or where a neighbour has filled the site, none of which is sought here, and nor is any barrier.", "known_errors": ["Our check against measurements, mostly quoted ones, had only lone atoms in pure metals, with no halogen and only two on a lattice site. It added the interstitials' zero-point energies. For the deepest H's energy against the enthalpy of solution in the bulk, in 14 cases (H), rev-vdW-DF2 was off by a mean 0.11 eV (24% of their mean size), and by 21% in the changes between them, which met our mark. The first figure is 42% in RPBE, 52% in BEEF-vdW and 23% in r²SCAN+rVV10. For the face's state against the deepest, beside the enthalpy of segregation, in 15 cases (C, S, Si and H), rev-vdW-DF2 was off by a mean 0.29 eV (23% of their mean size), and by 56% in the changes between them, which missed our mark. The first figure is 25% in RPBE, 25% in BEEF-vdW and 30% in r²SCAN+rVV10. Those on a lattice site were off by 0.70 eV (50%) and 0.75 eV (79%), against measurements that we had marked beforehand as weak.", "In random samples, the differences between a case's states and tops moved by a mean 0.01 eV (1% of their mean size) and at most 0.10 eV, in 174 cases, with two more k-points each way in rev-vdW-DF2. Lone atoms' formation energies then moved by a mean 0.01 eV (1% of their mean size) and at most 0.14 eV, in 171 cases. The Bader charges' grid wasn't tested.", "Our DFT code, a second code with its own datasets, differed on the energies between states and tops by a mean 0.02 eV (1% of their mean size) and at most 0.14 eV, in 122 cases, and in r²SCAN+rVV10 by a mean 0.02 eV (1% of their mean size) and at most 0.15 eV, in 122 cases. It didn't repeat the formation energies.", "On lattice sites, a larger slab moved those differences in rev-vdW-DF2 by a mean 0.11 eV (13% of their mean size) and at most 0.53 eV, in 18 cases, and the formation energies by a mean 0.09 eV (5% of their mean size) and at most 0.59 eV, in 20 cases.", "Between the atoms, a larger slab moved those differences in rev-vdW-DF2 by a mean 0.08 eV (4% of their mean size) and at most 0.37 eV, in 9 cases, and the formation energies by a mean 0.05 eV (4% of their mean size) and at most 0.20 eV, in 9 cases.", "With three times the starts, on the same potential, 1 of 119 states and 1 of 15 tops were new or over 0.05 eV lower."], "sites": [{"site_under_the_outermost_atoms_Å": 0.0, "the_guest_lies": "in the site", "formation_energy_eV": {"rev-vdW-DF2": -3.93, "RPBE": -3.32, "BEEF-vdW": -3.7, "r²SCAN+rVV10": -4.05, "range": "0.73 eV, 19% of their mean size", "signs": "agree"}, "energy_over_that_at_3.9_Å_eV": {"rev-vdW-DF2": -2.78, "RPBE": -2.59, "BEEF-vdW": -2.6, "r²SCAN+rVV10": -2.79, "range": "0.20 eV, 7% of their mean size", "signs": "agree"}, "in_rev-vdW-DF2": {"move_off_the_site_Å": 0.44, "height_over_the_clean_face's_outermost_atoms_Å": 0.43, "nearest_neighbours_Å": {"Ru": [2.81, 2.82, 2.88, 2.88, 2.91, 2.91, 2.97]}, "bader_charge_e": 0.32, "largest_move_of_a_film_atom_Å": 0.09, "it_and_its_neighbours_Å": "In 0.00 0.00 0.43; Ru 0.38 -2.76 0.01; Ru -0.22 2.78 0.01; Ru -1.62 1.19 -1.63; Ru -1.33 -1.51 -1.63; Ru 2.40 -1.13 -0.76; Ru 2.10 1.62 -0.76; Ru 0.75 0.08 -2.44"}}, {"site_under_the_outermost_atoms_Å": 0.8, "the_guest_lies": "in the site", "formation_energy_eV": {"rev-vdW-DF2": -3.24, "RPBE": -2.69, "BEEF-vdW": -3.06, "r²SCAN+rVV10": -3.34, "range": "0.65 eV, 21% of their mean size", "signs": "agree"}, "energy_over_that_at_3.9_Å_eV": {"rev-vdW-DF2": -2.09, "RPBE": -1.96, "BEEF-vdW": -1.96, "r²SCAN+rVV10": -2.08, "range": "0.13 eV, 6% of their mean size", "signs": "agree"}, "in_rev-vdW-DF2": {"move_off_the_site_Å": 0.76, "height_over_the_clean_face's_outermost_atoms_Å": -0.07, "nearest_neighbours_Å": {"Ru": [2.79, 2.79, 2.8, 2.8, 2.87, 2.87, 3.16, 3.22, 3.23]}, "bader_charge_e": 0.4, "largest_move_of_a_film_atom_Å": 0.07, "it_and_its_neighbours_Å": "In 0.00 0.00 -0.07; Ru 1.78 1.59 -1.51; Ru 2.08 -1.17 -1.51; Ru -2.58 1.08 -0.04; Ru -2.29 -1.62 -0.04; Ru -0.63 2.71 -0.75; Ru -0.03 -2.78 -0.75; Ru 0.41 0.04 -3.21; Ru -1.87 1.14 -2.43; Ru -1.58 -1.52 -2.44"}}, {"site_under_the_outermost_atoms_Å": 2.3, "the_guest_lies": "in the site", "formation_energy_eV": {"rev-vdW-DF2": -1.14, "RPBE": -0.72, "BEEF-vdW": -1.13, "r²SCAN+rVV10": -1.28, "range": "0.56 eV, 52% of their mean size", "signs": "agree"}, "energy_over_that_at_3.9_Å_eV": {"rev-vdW-DF2": 0.0, "RPBE": 0.01, "BEEF-vdW": -0.02, "r²SCAN+rVV10": -0.02, "range": "0.03 eV, of values near zero", "signs": "too near zero to tell"}, "in_rev-vdW-DF2": {"move_off_the_site_Å": 0.05, "height_over_the_clean_face's_outermost_atoms_Å": -2.3, "nearest_neighbours_Å": {"Ru": [2.68, 2.68, 2.69, 2.69, 2.7, 2.75, 2.78, 2.78, 2.78, 2.79, 2.81, 2.81]}, "bader_charge_e": 0.57, "largest_move_of_a_film_atom_Å": 0.17, "it_and_its_neighbours_Å": "In 0.00 0.00 -2.30; Ru -0.14 1.46 -0.06; Ru 0.18 -1.46 -0.06; Ru -1.60 1.23 -4.09; Ru -1.30 -1.54 -4.09; Ru 2.24 0.24 -0.82; Ru 0.80 0.09 -4.93; Ru -0.24 2.77 -2.28; Ru 0.36 -2.76 -2.28; Ru 2.13 1.62 -3.08; Ru 2.43 -1.13 -3.08; Ru -2.05 -1.65 -1.32; Ru -2.36 1.17 -1.32"}}, {"site_under_the_outermost_atoms_Å": 3.9, "the_guest_lies": "in the site", "formation_energy_eV": {"rev-vdW-DF2": -1.15, "RPBE": -0.73, "BEEF-vdW": -1.1, "r²SCAN+rVV10": -1.26, "range": "0.53 eV, 50% of their mean size", "signs": "agree"}, "in_rev-vdW-DF2": {"move_off_the_site_Å": 0.07, "height_over_the_clean_face's_outermost_atoms_Å": -3.82, "nearest_neighbours_Å": {"Ru": [2.71, 2.75, 2.75, 2.76, 2.76, 2.78, 2.78, 2.78, 2.78, 2.78, 2.78, 2.78]}, "bader_charge_e": 0.52, "largest_move_of_a_film_atom_Å": 0.17, "it_and_its_neighbours_Å": "In 0.00 0.00 -3.82; Ru 2.25 0.24 -2.33; Ru -1.65 1.20 -5.66; Ru -1.35 -1.53 -5.66; Ru -2.11 -1.61 -3.07; Ru -2.41 1.12 -3.07; Ru -0.32 2.76 -3.86; Ru 0.28 -2.76 -3.86; Ru -0.18 1.37 -1.41; Ru 0.12 -1.38 -1.41; Ru 2.09 1.62 -4.68; Ru 2.39 -1.14 -4.68; Ru 0.72 0.08 -6.51"}}], "run_times": ["rev-vdW-DF2 single points on a crystal at several volumes in VASP (2 atoms): 370 s on 16 vCPUs (AMD EPYC).", "RPBE single points on a crystal at several volumes in VASP (2 atoms): 45 s on 16 vCPUs (AMD EPYC).", "BEEF-vdW single points on a crystal at several volumes in VASP (2 atoms): 384 s on 16 vCPUs (AMD EPYC).", "r²SCAN+rVV10 single points on a crystal at several volumes in VASP (2 atoms): 132 s on 16 vCPUs (AMD EPYC).", "a search with the learned potential PET-MAD, 5 runs (78 atoms): 58 to 114 s each on 16 vCPUs (AMD EPYC).", "rev-vdW-DF2 relaxation of a slab in VASP, with the learned potential PET-MAD choosing the steps, 6 runs (78 atoms): 1,715 to 2,507 s each on 16 vCPUs (AMD EPYC, Intel Xeon).", "rev-vdW-DF2 single point on a slab in VASP, with Bader's charges by critic2, 5 runs (78 atoms): 1,188 to 2,357 s each on 16 vCPUs (AMD EPYC).", "RPBE, BEEF-vdW and r²SCAN+rVV10 single points on a slab in VASP, 5 runs (78 atoms): 9,031 to 11,786 s each on 16 vCPUs (AMD EPYC).", "rev-vdW-DF2 test for spin in VASP, 5 runs (78 atoms): 2,540 to 5,346 s each on 16 vCPUs (AMD EPYC, Intel Xeon).", "rev-vdW-DF2 relaxation of a molecule, and its single points in four functionals, in VASP, 2 runs (2 to 4 atoms): 132 to 344 s each on 16 vCPUs (AMD EPYC)."]}